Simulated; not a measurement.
{"formula": "Li2Y5In9", "space_group": "P4/nmm", "property": "relaxed structure and formation energy", "method": {"name": "r²SCAN", "program": "dft", "known_error": "On alloys and other crystals with few anions or none in our tests, it missed measured formation enthalpies by 0.05 eV per atom and volumes by 1.5% on average. Its competing phases and elements may have used any of our builds. Put on one zero, their energies agreed within 0.13 meV per atom in nine of ten, but about one magnetic run in fifty ended in another state."}, "notes": ["The hull is built from a list of measured and predicted phases of these elements, in the same method. Most of those were relaxed by a learned potential and then loosely by DFT, which in a few left the potential's cell as it was.", "In our tests the cohesive energies of 22 transition metals missed by 0.4 eV per atom on average, and a compound carries its elements' errors in proportion.", "The states at the Fermi level are averaged over about 0.1 eV.", "A label such as Li1 counts that element's sites, in the structure's order.", "Our list of phases has no other structure of this formula, so none was compared."], "values": {"formation_energy_eV_per_atom": -0.585, "energy_above_hull_meV_per_atom": 0, "cohesive_energy_eV_per_atom": 3.42, "band_gap_eV": 0.0, "states_at_fermi_level_per_eV_per_atom": 0.3, "unenhanced_sommerfeld_coefficient_mJ_per_K2_per_mol_of_atoms": 0.72, "density_g_per_cm3": 6.31, "volume_Å3_per_atom": 24.53, "magnetic_order": "none", "dimensions_of_bonding": 3, "is_polar": false, "nearest_neighbours_Å": {"Li–Li": 2.76, "Li–In": 2.77, "In–In": 2.98, "Y–In": 3.1}, "neighbours": {"Li1": "1 Li at 2.76 Å, 8 In (4 at 2.93 to 2.94 and 4 at 3.33 to 3.43 Å) and 4 Y at 3.67 Å", "Li2": "8 In at 2.77 to 3.27 Å, 1 Li at 3.03 Å and 4 Y at 3.65 Å", "Y1": "9 In (4 at 3.10, 1 at 3.20 and 4 at 3.45 Å)", "Y2": "9 In (4 at 3.12, 1 at 3.23 and 4 at 3.35 Å)", "Y3 and Y4": "9 In at 3.14 to 3.30 Å and 2 Li at 3.65 to 3.67 Å", "In1": "4 In at 3.10 Å and 5 Y (4 at 3.15 and 1 at 3.20 Å)", "In2": "5 Y (4 at 3.14 and 1 at 3.23 Å) and 4 In at 3.21 Å", "In3": "2 Li at 2.77 and 3.16 Å, 2 In at 3.10 and 3.14 Å and 5 Y (2 at 3.21, 2 at 3.30 and 1 at 3.35 Å)", "In4": "2 Li at 2.94 and 3.33 Å, 4 In (1 at 3.16, 1 at 3.21 and 2 at 3.25 Å) and 5 Y (2 at 3.24, 2 at 3.28 and 1 at 3.45 Å)", "In5": "2 Li at 2.90 and 3.43 Å, 3 In (2 at 2.98 and 1 at 3.14 Å) and 5 Y (1 at 3.12, 2 at 3.19 and 2 at 3.29 Å)", "In6": "2 Li at 2.93 and 3.27 Å, 3 In (2 at 2.98 and 1 at 3.16 Å) and 5 Y (1 at 3.10, 2 at 3.19 and 2 at 3.28 Å)"}, "shortest_distances_of_other_pairs_Å": {"Y–Y": 3.85}, "lowest_mixture_of_other_formulas": [{"formula": "Y3In5", "space_group": "Pnma", "share_of_atoms": 0.5, "formation_energy_eV_per_atom": -0.621, "structure_is_from": "the Materials Project"}, {"formula": "LiYIn2", "space_group": "Cmcm", "share_of_atoms": 0.5, "formation_energy_eV_per_atom": -0.535, "structure_is_by_analogy": true}], "energy_above_that_mixture_meV_per_atom": -7}, "measured": ["Measured at an unlisted temperature: a = 10.124 Å and c = 15.109 Å (Sun et al., Inorganic Chemistry, 2005; COD 4309584). The relaxed volume is 1.4% larger. In the measured cell, the relaxed fractional coordinates put every atom within 0.07 Å of its measured place.", "Measured: volume 24.20 Å³/atom (293 K, diffraction)."], "structure": {"origin_choice": 2, "cell": {"a": 10.171, "c": 15.172}, "sites": [["Li", "4f", 0.75, 0.25, 0.0911], ["Li", "4f", 0.75, 0.25, 0.4001], ["Y", "2c", 0.25, 0.25, 0.1986], ["Y", "2c", 0.25, 0.25, 0.6681], ["Y", "8j", 0.0318, 0.0318, 0.8732], ["Y", "8j", 0.0344, 0.0344, 0.3726], ["In", "2c", 0.25, 0.25, 0.4098], ["In", "2c", 0.25, 0.25, 0.8812], ["In", "8i", 0.25, -0.0017, 0.5252], ["In", "8i", 0.25, 0.0239, 0.0287], ["In", "8i", 0.25, 0.5426, 0.7306], ["In", "8i", 0.25, 0.5513, 0.2311]], "relaxed_in": "r²SCAN", "before_relaxation": {"source": "a measured one from the Crystallography Open Database", "space_group": "P4/nmm", "origin_choice": 2, "cell": {"a": 10.124, "c": 15.109}, "sites": [["Li", "4f", 0.75, 0.25, 0.0911], ["Li", "4f", 0.75, 0.25, 0.399], ["Y", "2c", 0.25, 0.25, 0.1945], ["Y", "2c", 0.25, 0.25, 0.6684], ["Y", "8j", 0.031, 0.031, 0.8734], ["Y", "8j", 0.0332, 0.0332, 0.3725], ["In", "2c", 0.25, 0.25, 0.4054], ["In", "2c", 0.25, 0.25, 0.8806], ["In", "8i", 0.25, 0.0008, 0.5249], ["In", "8i", 0.25, 0.0221, 0.0277], ["In", "8i", 0.25, 0.5419, 0.7312], ["In", "8i", 0.25, 0.5499, 0.2313]]}}, "notes_on_the_results": {"notes": ["DFT reaches this structure both by itself and after a learned potential has taken the relaxation's first steps. No distortion of lower symmetry was looked for, except any that an order of spins or orbitals brings, so the crystal may be unstable against one.", "The formation energy is relative to bcc Li, hcp Y (ferromagnetic in r²SCAN, unlike the real metal; the moments lower that metal by about 40 meV per Y atom) and tetragonal In.", "The relaxed crystal is itself among the listed phases, one from the Materials Project, and the Materials Project or the COD lists a sample in its space group.", "No lower state came from starting with parallel or opposed spins."]}, "run_times": {"relaxation_and_ground_state": ["The learned potential PET-MAD, first guess at the structure, which DFT may not use (64 atoms): 22 s on 4 vCPUs (AMD EPYC).", "r²SCAN single point, 16 runs: from 19 s (64 atoms, 36 k-points, light settings) to 88 s (128 atoms, 18 k-points, spin-polarised, light settings) on 16 vCPUs, summing to 13 min.", "r²SCAN relaxation, 2 runs (64 atoms): 25 s (18 k-points, 5 steps) and 54 s (36 k-points, 6 steps) on 16 vCPUs (AMD EPYC).", "r²SCAN single point with band energies (64 atoms, 36 k-points, bands at 42 k-points): 93 s on 16 vCPUs (AMD EPYC).", "Together these used 4.4 vCPU-hours."]}}